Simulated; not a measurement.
{"formula": "Mg5Au2Bi2", "space_group": "Cmce", "property": "optical response and colour of a metal", "method": {"name": "r²SCAN", "program": "dft", "known_error": "In our tests on 21 metals, its reflectance near 633 nm missed the measured one by 4 percentage points in the median, but by 19 to 28 in copper, TiN and AuAl₂, and in an earlier test by 38 in VN."}, "notes": ["The spectrum is that of independent particles, without local fields or spin–orbit coupling. The free electrons' damping isn't calculated, but taken as 0.1 eV. The transitions between bands are smeared by 0.1 eV, and their lifetimes, which would smooth peaks and dips, are left out.", "A reflectance is a flat surface's at normal incidence, and the colour is that of its mirror reflection in daylight. They and ε are means over polarisations. The film is free-standing and has that mean ε, and the sunlight is AM1.5G. The sphere is far smaller than the wavelength, and a value for a range is a mean over photon energy.", "r²SCAN puts the filled d bands of Au too high, so any transitions from them begin too low, in a true metal by some tenths of an eV.", "The lowest plasmon is taken as the first energy at which ε₁ rises through zero with an ε₂ under 2, or under 5 if that zero is sharp. The strongest peak of energy loss can lie far higher. Over 8 eV ε₁ often grazes zero, so the plasmon can be many eV wide, and another zero could have counted. Its energy hasn't been tested against measurement."], "values": {"unscreened_plasma_energy_of_free_electrons_eV": 3.53, "least_unscreened_plasma_energy_over_polarisations_eV": 3.33, "polarisation_of_plasmon_and_onset": "along a", "lowest_plasmon_eV": 11.48, "interband_onset_eV": null, "reflectance_percent": {"450 nm": 69, "550 nm": 71, "633 nm": 67, "650 nm": 67}, "permittivity_at_633_nm": {"ε1": -11, "ε2": 29}, "interband_ε2": {"0.5 eV": 109, "0.75 eV": 64, "1 eV": 40, "1.25 eV": 39, "1.5 eV": 35, "2 eV": 29, "3 eV": 9.4, "5 eV": 4.1}, "plasmonic_quality_−ε1/ε2_at_633_nm": 0.38, "colour_CIELAB": {"L*": 87, "a*": -2, "b*": 0, "C*": 2}, "sunlight_absorbed_by_an_opaque_piece_percent": 32, "daylight_through_a_10_nm_film_percent": 16, "width_of_hyperbolic_range_eV": 0.0, "absorption_of_a_small_sphere_in_water_um2_per_um3": {"400 to 700 nm": 13, "700 to 1350 nm": 3.9}, "mean_interband_ε2_from_800_to_2500_nm": 53}, "structure": {"cell": {"a": 15.095, "b": 7.364, "c": 7.412}, "sites": [["Mg", "4a", 0, 0, 0], ["Mg", "16g", 0.1176, 0.1605, 0.3402], ["Au", "8f", 0, 0.1382, 0.6381], ["Bi", "8d", 0.2036, 0, 0]], "relaxed_in": "r²SCAN", "starting_structure": "a calculated one from the Alexandria database"}, "ground_state": {"method": "r²SCAN", "program": "dft", "energy_above_hull_meV_per_atom": 68, "magnetic_order": "none"}, "notes_on_the_results": {"notes": ["The free electrons' plasma energy is 3.53 eV (3.8 along a, 3.4 along b and 3.3 along c). The plasmon is given for light polarised along a, where the crystal conducts best. With the transitions between bands, the lowest plasmon lies at 11.48 eV, where that polarisation's ε₁ rises through zero and ε₂, with the free electrons' part, is 0.85.", "For light polarised along a, the ε₂ of the transitions between bands is already over 1 at 0.3 eV, the lowest energy that is looked at, so no onset is given. A clear window, in which it stays under 1 just above the plasmon, is looked for only where the plasmon lies under 5 eV.", "At 633 nm, depending on the polarisation, it reflects 72% along a, 65% along b and 65% along c, a contrast of 7 points.", "The absorption of a small sphere of it in water has no strong, clear peak between 0.5 and 5 eV, but rises to 137 μm² per μm³ by 5 eV. The sphere's plasmon needs ε₁ near −3.5 and a small ε₂.", "From 1.38 eV to 1.60 eV, ε₁ is negative for one polarisation and positive for another, and that is the widest of several such stretches. But to count as hyperbolic it has to be larger in size than ε₂ in both, and no such range is 0.05 eV wide. Within that stretch it comes nearest at 1.52 eV, where ε is −12 + 42i along a, −1.0 + 32i along b and 1.7 + 34i along c."]}, "run_times": {"this_property": ["r²SCAN single point with independent-particle optics (18 atoms, 144 k-points, 36-point k-mesh for the optics, 236 bands, k·p interpolation between the k-points): 72 s on 16 vCPUs (Intel Xeon)."]}}